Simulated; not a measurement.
{"formula": "LaCuFeO4(O2)", "space_group": "P1", "property": "piezoelectric response", "method": {"name": "r²SCAN+U (U = 2.5 eV on Fe), from the Berry phases and stresses of strained cells, the Born charges and the vibrations at Γ, at 0 K, with those charges from Berry phases, and with the electronic permittivity in HSE06, in its magnetic order", "program": "dft", "known_error": "In our tests of r²SCAN on three crystals like wurtzite, d₃₃ was 2 to 20% from the measured one, and a soft crystal's coefficients, or those whose electrons' and atoms' parts largely cancel, can be much further off; none of those tests was on a magnet."}, "notes": ["Perturbation theory here doesn't take r²SCAN with spin, so the electronic permittivity, on which k² and g rest in part, is HSE06's. In our tests HSE06's electronic permittivity was 5% below the measured one in MnO, and 7 to 25% below PBEsol+U's in four oxides.", "The coefficients are the independent ones of one domain, in Voigt's notation, with x along a and y in the plane of a and b. e is for a held strain, and d for a free crystal. Both change sign in the inverted crystal.", "The remaining notes are on the crystal's structure and ground state.", "r²SCAN binds monovalent Cu in oxides too weakly against divalent Cu and the metal, by about 0.1 eV for each Cu atom in our test against measurement. So it makes Cu₂O unstable against CuO and Cu, though the real one is stable.", "In our tests on oxides, the gap in r²SCAN with a U missed measured ones by 0.5 eV on average, and was about as often too wide as too narrow.", "r²SCAN+U can choose the wrong magnetic order, or give one to a crystal that really has none."], "values": {"largest_longitudinal_e_C_per_m2": 0.8, "largest_longitudinal_d_pC_per_N": 12.0, "largest_shear_d_pC_per_N": 24.2, "size_of_hydrostatic_d_pC_per_N": 7.2, "largest_longitudinal_g_mV_m_per_N": 100, "largest_thickness_coupling_k2_percent": 6.1, "largest_shear_thickness_coupling_k2_percent": 7.9, "largest_clamped_film_e31f_C_per_m2": 1.03, "largest_harvesting_figure_GPa": 9.8, "e_C_per_m2": {"e11": 0.38, "e12": -0.05, "e13": -0.1, "e14": -0.06, "e15": -0.25, "e16": -0.18, "e21": -0.5, "e22": -0.39, "e23": -0.34, "e24": -0.32, "e25": 0.19, "e26": 0.18, "e31": 0.0, "e32": -0.5, "e33": -0.33, "e34": 0.2, "e35": -0.21, "e36": -0.1}, "d_pC_per_N": {"d11": 5.0, "d12": -1.8, "d13": -4.1, "d14": -2.2, "d15": -11.4, "d16": -7.7, "d21": -3.2, "d22": -2.9, "d23": 1.5, "d24": -14.5, "d25": 9.7, "d26": 2.6, "d31": 2.4, "d32": -4.2, "d33": -3.7, "d34": 8.4, "d35": -11.8, "d36": -6.0}}, "structure": {"cell": {"a": 4.101, "b": 5.106, "c": 6.505, "alpha": 77.55, "beta": 76.06, "gamma": 72.42}, "sites": [["La", "1a", 0, 0, 0], ["Cu", "1a", 0.253, 0.1519, 0.4839], ["Fe", "1a", 0.7634, 0.7306, 0.6416], ["O", "1a", 0.2009, 0.428, 0.1009], ["O", "1a", 0.2183, 0.817, 0.6407], ["O", "1a", 0.2542, 0.4716, 0.2793], ["O", "1a", 0.5972, 0.8385, 0.9168], ["O", "1a", 0.6989, 0.9769, 0.3704], ["O", "1a", 0.9053, 0.3426, 0.6747]], "relaxed_in": "r²SCAN+U (U = 2.5 eV on Fe)", "starting_structure": "a calculated one from the Alexandria database"}, "ground_state": {"method": "r²SCAN+U", "program": "dft", "energy_above_hull_meV_per_atom": 159, "magnetic_order": "antiferromagnetic"}, "notes_on_the_results": {"notes": ["Elastic constants, with the atoms free and no field: C₁₁ = 109, C₁₂ = 47.0, C₁₃ = 54.0, C₂₂ = 116, C₂₃ = 55.6, C₃₃ = 148, C₄₄ = 24.7, C₅₅ = 25.4 and C₆₆ = 29.2 GPa, among others.", "The longitudinal e is largest in size along (x, y, z) = (−0.67, 0.69, 0.27), at −0.80 C/m². Of that, +0.29 comes from the electrons with the atoms held, and −1.09 from the atoms' shifts.", "A plate's most nearly longitudinal thickness vibration has a coupling k² of up to 6.1%, with the plate's normal along (x, y, z) = (0.31, 0.81, 0.50). Along it, the static permittivity with the cell held is 8.6, and the stiffness against stretching is 88 GPa. A shear thickness vibration's k² is up to 7.9%, with the normal along (x, y, z) = (0.89, −0.26, 0.37). Its motion is along (x, y, z) = (−0.13, 0.26, 0.96), with an e of 0.45 C/m² in size and a stiffness at zero field of 20.8 GPa. The static permittivity along that normal is 12.9.", "In a film that its substrate holds in the plane, the transverse coefficient e₃₁,f, which is the charge on its faces for a stretch in the plane, is up to 1.03 C/m² in size, with the film's normal along (x, y, z) = (0.23, −0.76, 0.61). With that normal, e₃₁,f is +1.03 C/m² for a stretch along (x, y, z) = (0.69, −0.31, −0.65), against +0.10 for one across that. Of the +1.03, −0.57 comes from the electrons with the atoms held, and +1.60 from the atoms' shifts. The harvesting figure e₃₁,f²/ε is up to 9.8 GPa, with the normal along (x, y, z) = (0.12, −0.83, 0.54), where e₃₁,f is 1.02 C/m² in size and the film's relative permittivity is 12.1.", "In size, the largest longitudinal d is 12.0 pC/N, along (x, y, z) = (0.28, −0.53, 0.80). The largest voltage coefficient g of a plate with electrodes on its faces, which is d over the free crystal's permittivity, both along its normal, is 100 mV m/N, along (x, y, z) = (0.38, 0.77, 0.52). The largest shear coefficient of any cut is 24.2 pC/N in size, with the field along (x, y, z) = (0.72, −0.60, 0.35), and the shear in a plane that contains the field. The hydrostatic coefficient, which is the polarisation that an equal pressure on all sides gives, is 7.2 pC/N in size.", "For comparison, the crystal was relaxed again and calculated wholly in PBEsol, with a U of 3.5 eV on Fe. Its volume there is 1.3% smaller. Its gap on the k-mesh is then 0.46 eV. That gives a largest longitudinal e of 0.82 C/m² and d of 13.4 pC/N. That relaxation, and any run in PBEsol with phonons or Berry phases, count in this record's times, but not in its values."]}, "run_times": {"this_property": ["r²SCAN+U finite-difference Γ-point phonons with their ground state (18 atoms, 96 k-points, spin-polarised): 11 min on 16 vCPUs (AMD EPYC).", "r²SCAN+U single point with Berry-phase polarisation, 68 runs (18 atoms, spin-polarised): from 17 s (140 k-points) to 1.8 min (240 k-points) on 16 vCPUs, summing to 51 min.", "HSE06 single point (18 atoms, 36 k-points, spin-polarised): 48 s on 16 vCPUs (AMD EPYC).", "HSE06 DFPT permittivity and Born charges with their ground state (18 atoms, 36 k-points, further k-points of its own for the field's response, spin-polarised): 5.4 min on 32 vCPUs (AMD EPYC).", "PBEsol+U single point, 3 runs (18 atoms, spin-polarised): from 13 s (24 k-points, light settings) to 24 s (45 k-points) on 4 vCPUs, summing to 52 s.", "PBEsol+U single point, 2 runs (18 atoms, spin-polarised): 23 s (168 k-points) and 28 s (192 k-points) on 16 vCPUs (AMD EPYC).", "PBEsol+U relaxation (18 atoms, 72 k-points, spin-polarised, 8 steps): 44 s on 16 vCPUs (AMD EPYC).", "PBEsol+U search for the lowest filling of the orbitals (18 atoms, 12 k-points, spin-polarised, light settings): 15 s on 4 vCPUs (Intel Xeon).", "PBEsol+U single point with band energies, 2 runs (18 atoms, 168 k-points, spin-polarised): 28 s (bands at 47 k-points) and 51 s (bands at 300 k-points) on 16 vCPUs (AMD EPYC).", "PBEsol+U DFPT Γ-point phonons, permittivity and Born charges with their ground state (18 atoms, 168 k-points, further k-points of its own for the field's response, spin-polarised): 9.3 min on 16 vCPUs (AMD EPYC).", "PBEsol+U single point with Berry-phase polarisation, 13 runs (18 atoms, 378 k-points, spin-polarised): 32 s to 2.6 min each on 16 vCPUs, summing to 10 min.", "Together these used 26 vCPU-hours."]}}